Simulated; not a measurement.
{"formula": "LiBO2", "space_group": "I-42d", "property": "point defect", "of": {"defect": "interstitial H"}, "method": {"name": "r²SCAN supercell at one k-point, searched from several starting structures in PBEsol, corrected for its size, and set against HSE06's band edges", "program": "VASP 6.6.1, with our DFT code for the band edges and the permittivity, and pydefect 0.10.1 for the correction", "known_error": "Hydrogen's levels were 0.07 eV from measured ones on average in eight semiconductors, though in wide gaps it came out deep where a shallow state is also seen; formation energies were 0.5 eV off for Schottky and Frenkel pairs, nearly all in halides, and a like calculation of neutral oxygen vacancies was 0.8 eV off."}, "notes": ["Charges from +1 to −1 were calculated, in a supercell of 128 atoms whose images lie 10.6 Å apart. There, at one mean-value k-point, away from Γ, VASP relaxed ten defect structures with PBEsol, and then, with r²SCAN, the best at each charge that the defect held. A relaxation stops, often at its first step in the second functional, once it is predicted to gain under 4 meV more in the first or 8 meV in the second, and that gain is counted. One that runs out of steps may have up to 50 meV left. The size correction (after Kumagai and Oba) uses a static permittivity of 6.5 to 9.9 by axis.", "Only its likeliest places were calculated, so a lower one may have been missed. Only the nearest neighbours are listed, so longer bonds may be left out. HSE06 often makes so wide a gap too narrow, by a few tenths of an eV or, in the widest, by over 2 eV, so levels may lie further from one edge or both than is given, and one just inside the true gap may be missed. The edges' error also passes into the formation energies of charged states, and of those with a shallow or localised carrier.", "The remaining notes are on the crystal's structure and ground state.", "The measured crystal that matches it was made under high pressure, and may be only metastable at normal pressure.", "The gap in r²SCAN is typically 20 to 30% too narrow, by our tests."], "values": {"host_band_gap_eV": 9.21, "stable_charges": [1, -1], "transition_levels": [{"charges": "+1/-1", "above_valence_band_eV": 5.14, "below_conduction_band_eV": 4.07}], "formation_energy_with_fermi_level_at_valence_band_top_eV": {"+1": -1.42, "0": 4.64, "-1": 8.86}, "formation_energy_with_fermi_level_in_mid_gap_eV": 3.19, "growth_for_these_energies": {"favours_the_defect": "most", "chemical_potentials_from_elements_at_0_K_eV": {"H": -0.71}, "in_equilibrium_with": ["H₂ gas at 1000 K and 1 bar"]}}, "structure": {"cell": {"a": 4.177, "c": 6.535}, "sites": [["Li", "4a", 0, 0, 0], ["B", "4b", 0, 0, 0.5], ["O", "8d", 0.3412, 0.25, 0.125]], "relaxed_in": "r²SCAN", "starting_structure": "a measured one from the Crystallography Open Database"}, "ground_state": {"method": "r²SCAN", "program": "our DFT code", "energy_above_hull_meV_per_atom": 0, "magnetic_order": "none"}, "notes_on_the_results": {"notes": ["Aligned by the mean electrostatic potential, HSE06's valence-band top lies 0.90 eV below r²SCAN's, and its conduction-band bottom 0.20 eV above r²SCAN's, whose gap is 8.11 eV with the supercell's settings. Unless it is said below, a deep level stays put while those edges move, so its depth changes by that edge's shift.", "The level (+1/−1) takes more than one electron at once (negative U), and there the charge 0 lies 0.93 eV higher.", "At a charge of +1, it has 1 O at 0.98 Å. At a charge of −1, it has 1 B at 1.17 Å and 2 Li at 1.53 to 1.63 Å, and one B atom has moved 0.8 Å towards it.", "H₂ is taken as no richer than at 1000 K and 1 bar, and all else is at 0 K. Steam and hydrogen's other gaseous compounds are counted only as solids at 0 K, so in a crystal that hydrogen reduces easily the true formation energy is higher. With the Fermi level less than 1.42 eV above the valence-band top, or less than 0.36 eV below the conduction-band bottom, its energy is below zero, so it would form until it had pushed the Fermi level back."]}, "run_times": {"this_property": ["Our DFT code, r²SCAN single point (8 atoms, 144 k-points): 5 s on 4 vCPUs (AMD EPYC).", "Our DFT code, HSE06 single point with band energies (8 atoms, 5×5×5 k-mesh, bands at 3 k-points): 12 s on 16 vCPUs (AMD EPYC).", "Our DFT code, r²SCAN single point with band energies (8 atoms, 7×7×7 k-mesh, bands at 4 k-points): 5 s on 4 vCPUs (AMD EPYC).", "Our DFT code, r²SCAN DFPT Γ-point phonons, permittivity and Born charges with their ground state (8 atoms, 144 k-points, further k-points of its own for the field's response): 16 s on 4 vCPUs (AMD EPYC).", "pydefect, finite-size charge corrections, 10 runs: 2 to 3 s each on 4 vCPUs (AMD EPYC), summing to 26 s.", "Its runs, timed or not, include those on the perfect crystal, and any on an element, but not those behind its hull of competing phases."]}}